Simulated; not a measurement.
{"material": "AuGa on 3C-SiC(001)", "family": "contacts to silicon carbide", "design": {"semiconductor": "3C-SiC", "face": "(001)", "contact": "AuGa"}, "name": "AuGa on 3C-SiC(001)", "semiconductor": "3C-SiC", "semiconductor_face": "(001)", "contact": "AuGa", "contact_structure": "relaxed from COD 9008926", "contact_space_group": "Pnma", "spin": "none, so any magnetic order is left out", "terminating_element": null, "segregated_element": null, "method": "Periodic cells of alternating semiconductor and contact, each with two interfaces and its own orientation of the contact, which takes the strain. The learned potential PET-MAD chose each cell's endings and arrangement. Our DFT code then relaxed all but the semiconductor's middle in r²SCAN (PAW, 480 eV). A barrier joins r²SCAN's Fermi level to the bulk's HSE06 band edges through the electrostatic potential in that middle, with spin–orbit coupling in the valence edge. It and the interface energy are means of the cell's two interfaces. The interface energy is against the bulk semiconductor and the strained contact, whose strain energy is the learned potential's, at the chemical potentials given, which are in the middle of any range that is left free, and against the pure element for any added atoms. That with no reservoir has each cell at the potentials that favour it least, of those that the two crystals allow. A relaxation has settled once its forces are under 0.12 eV/Å and the next step promises under 0.03 eV, or once they are under 0.35 eV/Å and two steps have gained under 0.03 eV.", "check_against_measurements": {"summary": "This method failed its comparison with measurements on such contacts. Against 8 published barriers of cleanly laid or reacted contacts on bare 6H-SiC, it was 0.39 eV off (root mean square), and 0.18 eV too high on average. Seven more, on oxygen-covered 3C-SiC, were 0.71 eV too low. Over all 15, the difference between two contacts was 0.51 eV off, which is worse than the 0.41 eV of predicting none, and had the right sign in only 12 of 23 pairs that differ by 0.2 eV or more. Most compounds, and interface energies, are unchecked. The calculated gaps are 0.11 to 0.14 eV under the measured ones in Hara's thesis (Kyoto University). So these values are this method's, and aren't known to be a real contact's.", "properties": {}}, "notes": ["every interface is clean and at 0 K; the search lets the outer 3 to 4 Å of each crystal mix, which for a reactive metal can take up most or all of the contact, as that may be only 11 Å thick", "the search is short and can miss the lowest arrangement, and the barriers have no image lowering or band bending", "the k-mesh is shifted to leave out the zone's centre, so states at a band's very edge aren't sampled; a negative barrier means that the Fermi level lies in the band, and its size is rough", "VASP supplied the band edges' small steps from the k-mesh to the true extrema, and the spin–orbit shift"], "electron_barrier_eV": 0.33, "hole_barrier_eV": 1.89, "hse06_band_gap_eV": 2.22, "interface_energy_J_per_m2": 1.43, "interface_energy_with_no_reservoir_J_per_m2": 1.82, "values_are": "means over the cells", "cells_without_a_result": 0, "barrier_standard_error_eV": 0.19, "barrier_standard_error_is": "from the 0.27 eV by which such a contact's cells usually scatter", "chemical_potentials_against_the_elements_eV": {"Si": -0.36, "C": -0.36, "Au": -0.22, "Ga": -0.22}, "cells": [{"contact_face": "(001)", "contact_strains_percent": [3.4, -4.2], "area_angstrom2": 66.3, "formula": "C70Au31Ga24Si77", "electron_barrier_eV": 0.23, "hole_barrier_eV": 1.99, "interface_energy_J_per_m2": 1.32, "rough_electron_barriers_at_the_semiconductors_upper_and_lower_faces_from_the_field_in_its_middle_eV": [0.35, 0.12], "k_mesh": [4, 4, 1], "largest_force_eV_per_angstrom": 0.108, "relaxation_settled": true, "thickest_mixed_layer_angstrom": 0.0, "contact_atoms": 55, "contact_atoms_over_3.6_angstrom_from_the_semiconductors": 39, "structure_from_the_learned_potential": {"lattice_angstrom": [[3.079, 6.157, 0.0], [-9.236, 3.079, 0.0], [-1.163, 3.224, 38.936]], "species": ["Au", "Au", "Au", "Ga", "Ga", "Ga", "Ga", "Ga", "Ga", "Au", "Au", "Au", "Au", "Au", "Au", "Au", "Si", "Si", "Si", "Si", "Si", "Si", "Si", "C", "C", "C", "C", "C", "C", "C", "Si", "Si", "Si", "Si", "Si", "Si", "Si", "C", "C", "C", "C", "C", "C", "C", "Si", "Si", "Si", "Si", "Si", "Si", "Si", "C", "C", "C", "C", "C", "C", "C", "Si", "Si", "Si", "Si", "Si", "Si", "Si", "C", "C", "C", "C", "C", "C", "C", "Si", "Si", "Si", "Si", "Si", "Si", "Si", "C", "C", "C", "C", "C", "C", "C", "Si", "Si", "Si", "Si", "Si", "Si", "Si", "C", "C", "C", "C", "C", "C", "C", "Si", "Si", "Si", "Si", "Si", "Si", "Si", "C", "C", "C", "C", "C", "C", "C", "Si", "Si", "Si", "Si", "Si", "Si", "Si", "C", "C", "C", "C", "C", "C", "C", "Si", "Si", "Si", "Si", "Si", "Si", "Si", "C", "C", "C", "C", "C", "C", "C", "Si", "Si", "Si", "Si", "Si", "Si", "Si", "C", "C", "C", "C", "C", "C", "C", "Si", "Si", "Si", "Si", "Si", "Si", "Si", "Au", "Au", "Au", "Au", "Au", "Au", "Ga", "Ga", "Ga", "Ga", "Ga", "Ga", "Au", "Au", "Au", "Au", "Au", "Au", "Ga", "Ga", "Ga", "Ga", "Ga", "Ga", "Au", "Au", "Au", "Au", "Au", "Au", "Ga", "Ga", "Ga", "Ga", "Ga", "Ga", "Au", "Au", "Au"], "cartesian_positions_angstrom": [[-5.887, 4.835, -15.526], [-3.46, 1.443, -15.259], [0.613, 4.815, -15.092], [1.094, 2.334, -14.506], [-5.659, 2.565, -14.448], [-1.84, 5.645, -14.424], [2.751, 5.92, -14.245], [-4.59, 6.295, -13.834], [-1.712, 2.934, -13.836], [0.018, 1.564, -12.287], [-6.144, 4.633, -12.279], [-3.032, 4.734, -12.266], [0.038, 4.626, -12.195], [-3.163, 1.547, -12.216], [-6.114, 7.678, -12.169], [-3.117, 7.777, -12.178], [-1.526, 1.534, -10.383], [-7.712, 4.624, -10.378], [-4.584, 4.623, -10.376], [-1.547, 4.626, -10.351], [1.579, 4.626, -10.336], [-1.588, 7.699, -10.328], [-4.611, 7.7, -10.286], [-1.544, 3.074, -9.288], [1.532, 6.169, -9.271], [-7.698, 6.155, -9.276], [-4.618, 3.092, -9.273], [-7.7, 3.103, -9.257], [-1.542, 6.155, -9.262], [-4.621, 6.142, -9.255], [-0.004, 3.079, -8.179], [-3.078, 3.084, -8.175], [-6.157, 3.092, -8.168], [-0.002, 6.163, -8.17], [-0.005, 0.014, -8.167], [-6.162, 6.153, -8.168], [-3.08, 6.151, -8.161], [-3.08, 7.701, -7.092], [-0.002, 4.619, -7.093], [-6.162, 7.701, -7.093], [-3.078, 1.544, -7.091], [-3.08, 4.615, -7.08], [-0.005, 1.548, -7.084], [-6.16, 4.622, -7.08], [-4.621, 7.699, -5.992], [1.537, 4.62, -5.99], [-1.538, 4.618, -5.988], [-4.619, 1.543, -5.992], [-1.542, 1.544, -5.986], [-4.62, 4.619, -5.983], [-7.7, 4.62, -5.984], [-1.539, 3.081, -4.903], [-1.539, 6.16, -4.906], [-7.697, 6.161, -4.904], [1.538, 6.159, -4.906], [-4.618, 3.078, -4.903], [-4.617, 6.162, -4.904], [-7.698, 3.078, -4.905], [0.0, 0.0, -3.81], [0.0, 3.079, -3.81], [-6.157, 3.079, -3.81], [-6.157, 6.157, -3.81], [0.0, 6.157, -3.81], [-3.079, 3.079, -3.81], [-3.079, 6.157, -3.81], [0.0, 1.539, -2.721], [0.0, 4.618, -2.721], [-6.157, 4.618, -2.721], [-6.157, 7.696, -2.721], [-3.079, 1.539, -2.721], [-3.079, 4.618, -2.721], [-3.079, 7.696, -2.721], [-4.618, 7.696, -1.633], [-7.696, 4.618, -1.633], [-4.618, 1.539, -1.633], [-4.618, 4.618, -1.633], [1.539, 4.618, -1.633], [-1.539, 1.539, -1.633], [-1.539, 4.618, -1.633], [-7.696, 3.079, -0.544], [-7.696, 6.157, -0.544], [-4.618, 3.079, -0.544], [-4.618, 6.157, -0.544], [1.539, 6.157, -0.544], [-1.539, 3.079, -0.544], [-1.539, 6.157, -0.544], [-3.079, 6.157, 0.544], [-6.157, 3.079, 0.544], [0.0, 6.157, 0.544], [-3.079, 3.079, 0.544], [-6.157, 6.157, 0.544], [0.0, 0.0, 0.544], [0.0, 3.079, 0.544], [-3.079, 7.696, 1.633], [-6.157, 4.618, 1.633], [-3.079, 1.539, 1.633], [-3.079, 4.618, 1.633], [-6.157, 7.696, 1.633], [0.0, 1.539, 1.633], [0.0, 4.618, 1.633], [-1.539, 4.618, 2.721], [-4.618, 1.539, 2.721], [1.539, 4.618, 2.721], [-1.539, 1.539, 2.721], [-4.618, 4.618, 2.721], [-4.618, 7.696, 2.721], [-7.696, 4.618, 2.721], [-1.539, 6.157, 3.81], [-4.618, 3.079, 3.81], [1.539, 6.157, 3.81], [-1.539, 3.079, 3.81], [-4.618, 6.157, 3.81], [-7.696, 3.079, 3.81], [1.539, 3.079, 3.81], [0.0, 3.076, 4.898], [-0.0, 6.156, 4.896], [-6.157, 6.156, 4.898], [0.001, -0.002, 4.895], [-3.078, 3.076, 4.897], [-3.078, 6.155, 4.897], [-6.156, 3.078, 4.897], [-0.002, 1.534, 5.988], [-3.08, 1.535, 5.989], [-3.076, 7.695, 5.988], [-6.156, 4.617, 5.992], [-0.001, 4.617, 5.991], [-6.159, 7.697, 5.991], [-3.076, 4.616, 5.989], [-4.612, 4.613, 7.074], [-7.698, 4.612, 7.071], [-1.541, 1.53, 7.072], [-4.616, 7.694, 7.071], [1.538, 4.619, 7.075], [-1.538, 7.687, 7.076], [-1.539, 4.614, 7.078], [1.542, 3.076, 8.16], [-1.55, 3.066, 8.164], [-4.602, 6.155, 8.167], [-4.622, 3.071, 8.169], [-7.701, 3.073, 8.172], [1.537, 6.155, 8.182], [-1.532, 6.153, 8.185], [-6.146, 6.156, 9.236], [-0.006, 3.067, 9.236], [-3.085, 3.06, 9.249], [-6.165, 3.082, 9.251], [-3.069, 6.155, 9.262], [-0.002, -0.003, 9.268], [0.008, 6.141, 9.28], [-6.168, 4.621, 10.331], [-3.071, 4.597, 10.335], [-6.155, 7.686, 10.344], [0.001, 1.541, 10.346], [0.002, 4.589, 10.352], [-3.073, 7.708, 10.36], [-3.082, 1.53, 10.38], [-4.626, 4.617, 11.373], [-4.624, 7.725, 11.41], [-1.532, 4.523, 11.419], [1.544, 4.355, 11.443], [-1.515, 1.568, 11.439], [-7.7, 4.858, 11.446], [-4.625, 1.579, 11.47], [-4.636, 6.189, 13.209], [1.509, 6.046, 13.224], [-7.69, 3.168, 13.252], [-1.667, 6.048, 13.263], [-4.451, 3.196, 13.329], [-1.316, 3.052, 13.387], [1.368, 3.842, 14.502], [-6.285, 4.832, 14.704], [-3.335, 1.306, 14.786], [-3.244, 3.978, 15.493], [-0.7, 0.869, 15.466], [-4.494, 7.113, 15.544], [-2.103, 6.174, 16.215], [-0.621, 3.419, 16.153], [-7.597, 3.347, 16.379], [2.343, 4.786, 17.077], [-2.946, 1.833, 17.268], [-5.094, 4.917, 17.162], [-7.701, 5.528, 17.79], [-0.138, 5.395, 17.793], [-5.553, 2.296, 17.688], [-8.423, 2.778, 18.871], [-1.192, 2.896, 18.757], [-3.191, 5.856, 18.672], [-5.793, 6.348, 19.593], [1.277, 6.571, 19.61], [-3.984, 3.417, 19.556], [0.744, 1.882, 20.248], [-1.284, 4.991, 20.222], [-3.35, 7.969, 20.243], [1.514, 4.383, 20.906], [-3.803, 1.328, 21.12], [-5.834, 4.298, 21.19], [-4.996, 6.948, 22.127], [-1.127, 1.068, 22.102], [-2.8, 3.751, 21.988], [-7.745, 3.465, 22.639], [-0.178, 3.432, 22.581], [-2.47, 6.324, 22.576]]}, "structure_relaxed_in_r2scan": {"lattice_angstrom": [[3.079, 6.157, 0.0], [-9.236, 3.079, 0.0], [-1.146, 3.143, 38.91]], "species": ["Au", "Au", "Au", "Ga", "Ga", "Ga", "Ga", "Ga", "Ga", "Au", "Au", "Au", "Au", "Au", "Au", "Au", "Si", "Si", "Si", "Si", "Si", "Si", "Si", "C", "C", "C", "C", "C", "C", "C", "Si", "Si", "Si", "Si", "Si", "Si", "Si", "C", "C", "C", "C", "C", "C", "C", "Si", "Si", "Si", "Si", "Si", "Si", "Si", "C", "C", "C", "C", "C", "C", "C", "Si", "Si", "Si", "Si", "Si", "Si", "Si", "C", "C", "C", "C", "C", "C", "C", "Si", "Si", "Si", "Si", "Si", "Si", "Si", "C", "C", "C", "C", "C", "C", "C", "Si", "Si", "Si", "Si", "Si", "Si", "Si", "C", "C", "C", "C", "C", "C", "C", "Si", "Si", "Si", "Si", "Si", "Si", "Si", "C", "C", "C", "C", "C", "C", "C", "Si", "Si", "Si", "Si", "Si", "Si", "Si", "C", "C", "C", "C", "C", "C", "C", "Si", "Si", "Si", "Si", "Si", "Si", "Si", "C", "C", "C", "C", "C", "C", "C", "Si", "Si", "Si", "Si", "Si", "Si", "Si", "C", "C", "C", "C", "C", "C", "C", "Si", "Si", "Si", "Si", "Si", "Si", "Si", "Au", "Au", "Au", "Au", "Au", "Au", "Ga", "Ga", "Ga", "Ga", "Ga", "Ga", "Au", "Au", "Au", "Au", "Au", "Au", "Ga", "Ga", "Ga", "Ga", "Ga", "Ga", "Au", "Au", "Au", "Au", "Au", "Au", "Ga", "Ga", "Ga", "Ga", "Ga", "Ga", "Au", "Au", "Au"], "cartesian_positions_angstrom": [[-5.904, 4.835, -15.462], [-3.499, 1.481, -15.25], [0.639, 4.841, -15.096], [1.052, 2.342, -14.472], [-5.653, 2.556, -14.397], [-1.808, 5.648, -14.366], [2.75, 5.94, -14.2], [-4.576, 6.283, -13.781], [-1.722, 2.925, -13.825], [-0.008, 1.584, -12.242], [-6.163, 4.628, -12.283], [-2.98, 4.736, -12.213], [0.067, 4.634, -12.228], [-3.166, 1.529, -12.208], [-6.128, 7.65, -12.14], [-3.142, 7.79, -12.151], [-1.55, 1.531, -10.373], [-7.693, 4.608, -10.385], [-4.601, 4.619, -10.396], [-1.476, 4.619, -10.342], [1.548, 4.626, -10.325], [-1.583, 7.697, -10.336], [-4.616, 7.687, -10.28], [-1.538, 3.071, -9.276], [1.532, 6.17, -9.254], [-7.694, 6.142, -9.27], [-4.614, 3.09, -9.272], [-7.701, 3.094, -9.249], [-1.536, 6.154, -9.254], [-4.619, 6.131, -9.247], [0.002, 3.07, -8.179], [-3.077, 3.082, -8.18], [-6.154, 3.088, -8.174], [-0.0, 6.162, -8.167], [-0.005, 0.01, -8.168], [-6.16, 6.145, -8.171], [-3.077, 6.145, -8.168], [-3.078, 7.696, -7.088], [-0.0, 4.614, -7.086], [-6.158, 7.695, -7.087], [-3.08, 1.545, -7.081], [-3.075, 4.612, -7.077], [-0.002, 1.542, -7.074], [-6.158, 4.616, -7.073], [-4.618, 7.697, -5.994], [1.539, 4.616, -5.994], [-1.537, 4.615, -5.99], [-4.619, 1.541, -5.992], [-1.542, 1.542, -5.988], [-4.616, 4.616, -5.988], [-7.698, 4.617, -5.987], [-1.539, 3.079, -4.898], [-1.539, 6.158, -4.902], [-7.696, 6.158, -4.9], [1.538, 6.156, -4.902], [-4.618, 3.078, -4.899], [-4.617, 6.158, -4.901], [-7.697, 3.077, -4.9], [0.0, 0.0, -3.81], [0.0, 3.079, -3.81], [-6.157, 3.079, -3.81], [-6.157, 6.157, -3.81], [0.0, 6.157, -3.81], [-3.079, 3.079, -3.81], [-3.079, 6.157, -3.81], [0.0, 1.539, -2.721], [0.0, 4.618, -2.721], [-6.157, 4.618, -2.721], [-6.157, 7.696, -2.721], [-3.079, 1.539, -2.721], [-3.079, 4.618, -2.721], [-3.079, 7.696, -2.721], [-4.618, 7.696, -1.633], [-7.696, 4.618, -1.633], [-4.618, 1.539, -1.633], [-4.618, 4.618, -1.633], [1.539, 4.618, -1.633], [-1.539, 1.539, -1.633], [-1.539, 4.618, -1.633], [-7.696, 3.079, -0.544], [-7.696, 6.157, -0.544], [-4.618, 3.079, -0.544], [-4.618, 6.157, -0.544], [1.539, 6.157, -0.544], [-1.539, 3.079, -0.544], [-1.539, 6.157, -0.544], [-3.079, 6.157, 0.544], [-6.157, 3.079, 0.544], [0.0, 6.157, 0.544], [-3.079, 3.079, 0.544], [-6.157, 6.157, 0.544], [0.0, 0.0, 0.544], [0.0, 3.079, 0.544], [-3.079, 7.696, 1.633], [-6.157, 4.618, 1.633], [-3.079, 1.539, 1.633], [-3.079, 4.618, 1.633], [-6.157, 7.696, 1.633], [0.0, 1.539, 1.633], [0.0, 4.618, 1.633], [-1.539, 4.618, 2.721], [-4.618, 1.539, 2.721], [1.539, 4.618, 2.721], [-1.539, 1.539, 2.721], [-4.618, 4.618, 2.721], [-4.618, 7.696, 2.721], [-7.696, 4.618, 2.721], [-1.539, 6.157, 3.81], [-4.618, 3.079, 3.81], [1.539, 6.157, 3.81], [-1.539, 3.079, 3.81], [-4.618, 6.157, 3.81], [-7.696, 3.079, 3.81], [1.539, 3.079, 3.81], [-0.0, 3.08, 4.903], [-0.001, 6.158, 4.901], [-6.157, 6.16, 4.903], [0.0, 0.002, 4.902], [-3.078, 3.08, 4.902], [-3.078, 6.159, 4.901], [-6.156, 3.08, 4.902], [-0.0, 1.54, 5.988], [-3.08, 1.54, 5.986], [-3.075, 7.698, 5.987], [-6.155, 4.62, 5.989], [0.0, 4.621, 5.99], [-6.157, 7.7, 5.989], [-3.075, 4.621, 5.987], [-4.612, 4.621, 7.078], [-7.697, 4.62, 7.08], [-1.542, 1.537, 7.078], [-4.614, 7.704, 7.078], [1.539, 4.626, 7.084], [-1.537, 7.699, 7.082], [-1.539, 4.622, 7.084], [1.54, 3.085, 8.161], [-1.548, 3.076, 8.157], [-4.6, 6.164, 8.161], [-4.623, 3.082, 8.164], [-7.701, 3.081, 8.168], [1.539, 6.165, 8.176], [-1.526, 6.164, 8.178], [-6.143, 6.168, 9.237], [-0.011, 3.078, 9.244], [-3.086, 3.073, 9.253], [-6.164, 3.095, 9.259], [-3.062, 6.168, 9.265], [-0.003, 0.012, 9.275], [0.012, 6.155, 9.288], [-6.166, 4.635, 10.322], [-3.067, 4.609, 10.327], [-6.155, 7.701, 10.333], [0.003, 1.555, 10.344], [-0.001, 4.603, 10.345], [-3.065, 7.722, 10.359], [-3.08, 1.551, 10.377], [-4.626, 4.676, 11.368], [-4.626, 7.71, 11.409], [-1.534, 4.555, 11.431], [1.549, 4.356, 11.44], [-1.515, 1.567, 11.45], [-7.692, 4.882, 11.454], [-4.619, 1.57, 11.484], [-4.646, 6.207, 13.215], [1.463, 6.048, 13.206], [-7.678, 3.168, 13.231], [-1.704, 6.063, 13.27], [-4.381, 3.229, 13.274], [-1.214, 3.07, 13.374], [1.244, 3.855, 14.429], [-6.36, 4.965, 14.714], [-3.364, 1.329, 14.779], [-3.167, 4.004, 15.475], [-0.771, 0.822, 15.459], [-4.505, 7.068, 15.561], [-2.119, 6.23, 16.227], [-0.559, 3.309, 16.223], [-7.606, 3.342, 16.293], [2.375, 4.749, 17.017], [-2.928, 1.816, 17.261], [-5.085, 4.849, 17.144], [-7.686, 5.482, 17.794], [-0.131, 5.391, 17.779], [-5.569, 2.273, 17.72], [-8.453, 2.76, 18.829], [-1.198, 2.848, 18.814], [-3.232, 5.833, 18.684], [-5.835, 6.348, 19.572], [1.272, 6.526, 19.654], [-3.944, 3.37, 19.576], [0.744, 1.837, 20.273], [-1.291, 4.984, 20.207], [-3.4, 7.968, 20.237], [1.503, 4.345, 20.926], [-3.814, 1.309, 21.125], [-5.84, 4.279, 21.18], [-5.01, 6.885, 22.117], [-1.131, 1.035, 22.173], [-2.775, 3.728, 22.012], [-7.732, 3.407, 22.678], [-0.181, 3.411, 22.592], [-2.487, 6.308, 22.577]]}}, {"contact_face": "(010)", "contact_strains_percent": [-0.6, -3.0], "area_angstrom2": 37.9, "formula": "C36Au14Ga14Si40", "electron_barrier_eV": 0.43, "hole_barrier_eV": 1.79, "interface_energy_J_per_m2": 1.54, "k_mesh": [4, 4, 1], "largest_force_eV_per_angstrom": 0.108, "relaxation_settled": true, "thickest_mixed_layer_angstrom": 0.0, "contact_atoms": 28, "contact_atoms_over_3.6_angstrom_from_the_semiconductors": 20, "structure_from_the_learned_potential": {"lattice_angstrom": [[6.157, 0.0, 0.0], [0.0, 6.157, 0.0], [2.272, 2.2, 35.112]], "species": ["Au", "Au", "Ga", "Ga", "Ga", "Ga", "Au", "Au", "Si", "Si", "Si", "Si", "C", "C", "C", "C", "Si", "Si", "Si", "Si", "C", "C", "C", "C", "Si", "Si", "Si", "Si", "C", "C", "C", "C", "Si", "Si", "Si", "Si", "C", "C", "C", "C", "Si", "Si", "Si", "Si", "C", "C", "C", "C", "Si", "Si", "Si", "Si", "C", "C", "C", "C", "Si", "Si", "Si", "Si", "C", "C", "C", "C", "Si", "Si", "Si", "Si", "C", "C", "C", "C", "Si", "Si", "Si", "Si", "C", "C", "C", "C", "Si", "Si", "Si", "Si", "Au", "Ga", "Ga", "Au", "Ga", "Au", "Au", "Ga", "Ga", "Ga", "Au", "Au", "Au", "Ga", "Au", "Ga", "Ga", "Ga", "Au", "Au"], "cartesian_positions_angstrom": [[3.196, 1.027, -14.463], [0.065, 1.946, -14.362], [2.064, 3.597, -14.355], [5.186, 5.535, -14.342], [1.494, 0.734, -12.574], [4.367, 2.296, -12.555], [3.093, 4.637, -12.277], [0.018, 4.561, -12.222], [4.597, 4.642, -10.341], [1.556, 4.607, -10.339], [1.169, 1.51, -10.309], [4.943, 1.582, -10.31], [1.551, 3.07, -9.281], [4.614, 0.016, -9.275], [1.522, 6.135, -9.256], [4.629, 3.116, -9.252], [3.071, 0.012, -8.189], [3.084, 3.073, -8.186], [0.008, 3.1, -8.156], [6.149, 6.147, -8.152], [3.076, 4.621, -7.1], [3.078, 1.542, -7.092], [0.001, 1.546, -7.086], [-0.0, 4.622, -7.065], [1.542, 1.542, -5.99], [4.616, 1.54, -5.99], [1.545, 4.622, -5.987], [4.61, 4.618, -5.988], [1.541, 0.004, -4.903], [1.541, 3.081, -4.904], [4.616, 0.001, -4.904], [4.615, 3.079, -4.904], [3.079, 3.079, -3.81], [3.079, 0.0, -3.81], [6.157, 3.079, -3.81], [6.157, 0.0, -3.81], [3.079, 4.618, -2.721], [3.079, 1.539, -2.721], [6.157, 4.618, -2.721], [6.157, 1.539, -2.721], [4.618, 1.539, -1.633], [4.618, 4.618, -1.633], [1.539, 1.539, -1.633], [1.539, 4.618, -1.633], [4.618, 3.079, -0.544], [4.618, 0.0, -0.544], [1.539, 3.079, -0.544], [1.539, 0.0, -0.544], [0.0, 0.0, 0.544], [0.0, 3.079, 0.544], [3.079, 0.0, 0.544], [3.079, 3.079, 0.544], [0.0, 1.539, 1.633], [0.0, 4.618, 1.633], [3.079, 1.539, 1.633], [3.079, 4.618, 1.633], [1.539, 4.618, 2.721], [1.539, 1.539, 2.721], [4.618, 4.618, 2.721], [4.618, 1.539, 2.721], [1.539, 0.0, 3.81], [1.539, 3.079, 3.81], [4.618, 0.0, 3.81], [4.618, 3.079, 3.81], [3.079, 3.071, 4.897], [3.079, 0.003, 4.899], [6.156, 3.069, 4.896], [6.159, 0.006, 4.895], [6.157, 4.618, 5.968], [3.075, 4.614, 5.983], [3.082, 1.538, 6.01], [0.002, 1.536, 6.011], [4.627, 4.622, 7.047], [1.526, 4.606, 7.054], [1.546, 1.531, 7.104], [4.619, 1.542, 7.108], [4.653, 3.105, 8.16], [1.524, 6.133, 8.165], [4.592, 6.145, 8.18], [1.546, 3.076, 8.183], [3.114, 3.428, 9.194], [6.138, 6.055, 9.22], [3.05, 5.79, 9.242], [0.023, 3.157, 9.276], [6.0, 1.451, 11.057], [3.517, 2.527, 11.376], [0.504, 4.714, 11.391], [2.54, 0.219, 11.566], [4.627, 5.879, 12.951], [5.392, 3.33, 13.161], [2.449, 4.062, 13.245], [1.308, 1.682, 13.319], [0.434, 4.706, 15.06], [3.533, 2.672, 15.117], [5.514, 0.992, 15.05], [2.487, 0.203, 15.08], [5.471, 3.284, 16.956], [1.326, 1.619, 16.945], [2.367, 4.083, 16.976], [4.4, 5.725, 16.94], [0.442, 4.719, 18.823], [3.503, 2.676, 18.849], [5.528, 0.963, 18.82], [2.463, 0.243, 18.838]]}, "structure_relaxed_in_r2scan": {"lattice_angstrom": [[6.157, 0.0, 0.0], [0.0, 6.157, 0.0], [2.288, 2.196, 34.961]], "species": ["Au", "Au", "Ga", "Ga", "Ga", "Ga", "Au", "Au", "Si", "Si", "Si", "Si", "C", "C", "C", "C", "Si", "Si", "Si", "Si", "C", "C", "C", "C", "Si", "Si", "Si", "Si", "C", "C", "C", "C", "Si", "Si", "Si", "Si", "C", "C", "C", "C", "Si", "Si", "Si", "Si", "C", "C", "C", "C", "Si", "Si", "Si", "Si", "C", "C", "C", "C", "Si", "Si", "Si", "Si", "C", "C", "C", "C", "Si", "Si", "Si", "Si", "C", "C", "C", "C", "Si", "Si", "Si", "Si", "C", "C", "C", "C", "Si", "Si", "Si", "Si", "Au", "Ga", "Ga", "Au", "Ga", "Au", "Au", "Ga", "Ga", "Ga", "Au", "Au", "Au", "Ga", "Au", "Ga", "Ga", "Ga", "Au", "Au"], "cartesian_positions_angstrom": [[3.165, 1.033, -14.529], [0.072, 1.978, -14.345], [2.021, 3.626, -14.317], [5.128, 5.595, -14.282], [1.531, 0.732, -12.587], [4.337, 2.279, -12.591], [3.11, 4.603, -12.263], [0.028, 4.63, -12.21], [4.62, 4.626, -10.346], [1.56, 4.607, -10.347], [1.197, 1.514, -10.324], [4.944, 1.567, -10.322], [1.555, 3.068, -9.286], [4.612, 0.008, -9.283], [1.527, 6.136, -9.258], [4.628, 3.1, -9.256], [3.073, 0.008, -8.199], [3.087, 3.066, -8.195], [0.009, 3.095, -8.171], [6.152, 6.142, -8.167], [3.078, 4.617, -7.1], [3.081, 1.537, -7.09], [0.002, 1.541, -7.089], [-0.0, 4.618, -7.066], [1.543, 1.539, -5.997], [4.618, 1.538, -5.996], [1.546, 4.62, -5.994], [4.61, 4.615, -5.994], [1.542, 0.002, -4.9], [1.541, 3.079, -4.901], [4.617, -0.0, -4.901], [4.616, 3.077, -4.9], [3.079, 3.079, -3.81], [3.079, 0.0, -3.81], [6.157, 3.079, -3.81], [6.157, 0.0, -3.81], [3.079, 4.618, -2.721], [3.079, 1.539, -2.721], [6.157, 4.618, -2.721], [6.157, 1.539, -2.721], [4.618, 1.539, -1.633], [4.618, 4.618, -1.633], [1.539, 1.539, -1.633], [1.539, 4.618, -1.633], [4.618, 3.079, -0.544], [4.618, 0.0, -0.544], [1.539, 3.079, -0.544], [1.539, 0.0, -0.544], [0.0, 0.0, 0.544], [0.0, 3.079, 0.544], [3.079, 0.0, 0.544], [3.079, 3.079, 0.544], [0.0, 1.539, 1.633], [0.0, 4.618, 1.633], [3.079, 1.539, 1.633], [3.079, 4.618, 1.633], [1.539, 4.618, 2.721], [1.539, 1.539, 2.721], [4.618, 4.618, 2.721], [4.618, 1.539, 2.721], [1.539, 0.0, 3.81], [1.539, 3.079, 3.81], [4.618, 0.0, 3.81], [4.618, 3.079, 3.81], [3.078, 3.072, 4.907], [3.078, 0.003, 4.909], [6.156, 3.069, 4.903], [6.159, 0.007, 4.902], [6.155, 4.617, 5.973], [3.075, 4.613, 5.994], [3.08, 1.538, 6.019], [0.002, 1.536, 6.012], [4.628, 4.619, 7.067], [1.521, 4.604, 7.073], [1.542, 1.53, 7.123], [4.621, 1.546, 7.124], [4.662, 3.101, 8.178], [1.508, 6.132, 8.179], [4.59, 6.147, 8.193], [1.546, 3.071, 8.205], [3.121, 3.43, 9.212], [6.124, 6.058, 9.248], [3.036, 5.815, 9.26], [0.023, 3.144, 9.322], [5.925, 1.416, 11.106], [3.482, 2.519, 11.394], [0.5, 4.739, 11.381], [2.557, 0.194, 11.572], [4.627, 5.885, 13.002], [5.413, 3.384, 13.192], [2.46, 4.067, 13.227], [1.304, 1.716, 13.284], [0.47, 4.753, 15.071], [3.52, 2.646, 15.071], [5.548, 1.013, 15.07], [2.526, 0.22, 15.003], [5.451, 3.315, 16.898], [1.34, 1.668, 16.861], [2.375, 4.096, 16.893], [4.363, 5.699, 16.885], [0.501, 4.748, 18.722], [3.49, 2.68, 18.755], [5.552, 0.933, 18.679], [2.463, 0.311, 18.751]]}}], "notes_on_the_results": {"notes": ["the search could add or remove atoms at the chemical potentials given, as if from a reservoir, and the interface energy includes what that gained; had the two crystals been their only source, with pure elements left over, the same cells would give 1.82 J/m², or less if those elements reacted in turn"]}, "run_times": ["structure search with the learned potential PET-MAD, 2 runs (104 to 202 atoms): 540 to 959 s each on 16 vCPUs (AMD EPYC).", "r²SCAN relaxation in our DFT code, 2 runs (104 to 202 atoms): 37 to 415 s each on 16 vCPUs (AMD EPYC, Intel Xeon).", "r²SCAN single point in our DFT code (202 atoms): 1,271 s on 16 vCPUs (AMD EPYC).", "r²SCAN single point in our DFT code (104 atoms): 77 s on 16 vCPUs (Intel Xeon)."]}